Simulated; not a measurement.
{"formula": "CuAlO2", "space_group": "P6_3/mmc", "property": "core-level binding energy in X-ray photoemission", "of": {"line": "Al 2p3/2"}, "method": {"name": "HSE06 without the valence electrons' spin–orbit coupling, with a core electron taken out of one atom in a supercell of 72 atoms, and the valence electrons relaxed (ΔSCF)", "program": "dft", "known_error": "In our tests without moments, this calculation in HSE06 missed 25 measured lines of B to Ti by 0.45 eV on average, mostly on the low side."}, "notes": ["The hole leaves the supercell charged. The DFT code adds 0.40 eV for its periodic images, with the electrons' permittivity of 4.2 to 5.8 that it gives in r²SCAN.", "Counted from the valence band's top, an energy tells as much of that top as of the atom's charge, and a spectrum that is counted from the Fermi level would lie higher.", "The energies are the calculation's own, with no measured line to set their scale. In the supercell, the DFT code's search for a lower state of the electrons was off. Satellites, vibrations and surfaces are left out.", "The remaining notes are on the crystal's structure and ground state.", "r²SCAN puts Cu's and Ag's filled d levels too high, so such a compound's gap is typically 0.8 to 1.5 eV too narrow, and can close."], "structure": {"cell": {"a": 2.845, "c": 11.295}, "sites": [["Cu", "2c", "1/3", "2/3", 0.25], ["Al", "2a", 0, 0, 0], ["O", "4f", "1/3", "2/3", 0.0853]], "relaxed_in": "r²SCAN", "starting_structure": "a measured one from the Crystallography Open Database"}, "values": {"binding_energy_from_the_valence_band_top_eV": 72.7, "counted_from": "the valence band's top"}, "ground_state": {"method": "r²SCAN", "program": "dft", "energy_above_hull_meV_per_atom": 0, "magnetic_order": "none"}, "notes_on_the_results": {"notes": ["The same calculation in plain r²SCAN gives 75.09 eV. Part of that difference is the core's own, and alike in all of the element's crystals."]}, "run_times": {"this_property": ["HSE06 single point (8 atoms, 72 k-points): 8 s on 16 vCPUs (AMD EPYC).", "r²SCAN DFPT permittivity and Born charges with their ground state (8 atoms, 300 k-points, 400-point k-mesh for the field's response in a reduced basis): 81 s on 4 vCPUs (Intel Xeon).", "pydefect, image-charge correction: 2 s on 4 vCPUs (AMD EPYC).", "HSE06 ΔSCF core-level binding energy from a ground state and a spin-polarised core-hole run (72 atoms, 2×2×2 k-mesh): 18 min on 16 vCPUs (Intel Xeon).", "r²SCAN single point (8 atoms, 72 k-points): 3 s on 4 vCPUs (Intel Xeon).", "r²SCAN ΔSCF core-level binding energy from a ground state and a spin-polarised core-hole run (72 atoms, 2×2×2 k-mesh): 25 s on 16 vCPUs (AMD EPYC).", "Together these used 5.1 vCPU-hours."]}}